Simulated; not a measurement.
{"material": "amorphous SiO₂/largely crystalline HfO₂ with an oxide layer of 50% Al and 50% Ce, at 10.9×10¹⁴ cations/cm²", "family": "thinner and thicker dipole layers between amorphous silica and largely crystalline hafnia", "design": {"dopant": "Al", "codopant": "Ce", "share": 50, "cations": 12}, "added_cations_1e14_per_cm2": {"Al": 5.44, "Ce": 5.44}, "method": "Learned potentials made this structure. NEP89 quenched the two films, and PET-MAD relaxed them, and then, with every mass set to 25 u, melted the middle of the stack at 5000 K, held it at 3200 K for 4.5 ps, cooled it to 1400 K in 9 ps and then to 100 K, and relaxed it. r²SCAN at 500 eV (PAW, Γ point, dipole correction) then relaxed it for up to 12 steps, towards 0.12 eV/Å. Atoms tagged 0 stayed where the potentials put them, and those tagged 2 moved as one body. The undoped stacks' and crystalline oxides' values were calculated beforehand in the DFT code, with the same PAW files. A threshold shift is the vacuum step of a blank, which is the same stack with a layer of HfO₂, less this stack's. The blank's layer has as many cations as this one. What HSE06 adds to the blank is taken from a blank with eight. No cell was tested for whether bonds still join the silica to the hafnia.", "check_against_measurements": "At this dose the method failed its check. With La, Al and Y, mean shifts from the blank were 0.37 V off, where predicting no shift gives 0.29, though the three came out in the measured order. From the stack with no layer, which wasn't the check's zero, they were 0.20 V off. The measured values were interpolated or scaled from other doses, and the other elements and quantities are unchecked at this one. Measured with Al alone, in other stacks: +40 mV for each 10¹⁴/cm² (Suarez-Segovia et al., IEEE Electron Device Letters), and +0.12 V for 0.56 nm of its oxide (Zheng et al., IEEE Transactions on Electron Devices, 2022). No measured shift was compared for Ce.", "limits": "There is no silicon channel, gate metal or fixed charge, and the layer was put at the interface by hand. The potentials have no explicit long-range electrostatics. PET-MAD's energies favour large dipoles more than r²SCAN's do, so it probably exaggerates differences between layers. The slab's free faces can set its gap. The melt's height is fixed by an assumed volume for each oxide, which the added thickness mostly repeats.", "note": "This is one small glass. Its step scatters from glass to glass by 0.6 to 1.2 V, depending on the layer, so only the mean of many is a prediction. A state's shares are as the DFT code divides it among the atoms, and another division would give other shares.", "zero_of_the_shifts": "The blank only adds HfO₂ to HfO₂, which should shift nothing, yet its vacuum step lies 0.41 ± 0.05 V from that of the stack with no layer, for an unknown cause. So the zero of these shifts is unsure by about that much, and those from the blank were mostly more negative than the measured ones.", "threshold_shift_of_all_cells_V": {"mean": -0.475, "standard_error": 0.065, "cells": 122, "mean_from_the_stack_with_no_layer": -0.058}, "r2SCAN": {"vacuum_step_hafnia_less_silica_eV": -1.663, "slab_gap_eV": 1.18, "highest_filled_state_shares": {"O": 0.95, "Si": 0.0, "Hf": 0.02, "Al": 0.02, "Ce": 0.01}, "lowest_empty_state_shares": {"O": 0.04, "Si": 0.0, "Hf": 0.0, "Al": 0.0, "Ce": 0.95}, "threshold_shift_V": 0.566, "largest_force_left_eV_per_angstrom": 0.118, "dopants": {"Al": {"effective_coordination_number": 3.92, "oxygen_bond_angstrom": 1.781, "share_of_its_oxygens_on_Si": 0.26, "share_of_its_oxygens_on_Hf": 0.58}, "Ce": {"effective_coordination_number": 4.77, "oxygen_bond_angstrom": 2.209, "share_of_its_oxygens_on_Si": 0.67, "share_of_its_oxygens_on_Hf": 0.29}}, "Si_O_Si_bridges": 39, "oxygens_on_one_Si": 18, "O_O_bonds": 0}, "structure_from_the_learned_potentials": {"cell_angstrom": [10.5, 10.5, 31.0], "elements": "O O Si O Si Si Si O O O O Si O O O O O O O Si O Si O Si O Si Si O O Si O Si O O O O O Si O O Si O Si Si O O Si O O O O Si Si O O O Si O Si O O O O O O O O Si O Si Si O O O O O Hf O O Hf Hf Hf O O Hf O O O O O Hf O O Hf Hf Hf Hf O O O O O Hf O Hf O O O Hf O O O O O O O Hf Hf Hf Hf Hf O Hf Hf O O O O O O Hf O O Hf O O O Hf O O Hf O O O Al Al Al Ce Ce O Ce O O O O O Al O Ce Ce O O O O O O O O O O Al O O O Al O Ce", "tags": "101011100100100101101010100100100100001110111010000001001110011101100010112121111111211222211212121111211221211222221111112121111111211112211111111111111111111111111111111111111", "positions_angstrom": [[3.878, 1.433, 10.254], [4.858, 1.587, 7.88], [5.013, 6.893, 9.769], [4.294, 5.002, 6.959], [0.626, 3.591, 12.683], [4.743, 1.282, 11.627], [4.712, 0.529, 16.167], [9.667, 4.363, 6.363], [8.791, 8.791, 8.506], [3.662, 0.99, 12.803], [9.619, 6.216, 8.026], [8.195, 3.984, 6.984], [4.536, 5.991, 11.006], [8.882, 0.385, 5.412], [7.023, 5.058, 6.628], [8.713, 5.219, 10.655], [2.601, 3.229, 6.147], [6.149, 0.455, 16.895], [10.295, 2.952, 9.902], [2.325, 1.642, 6.248], [3.333, 0.702, 16.996], [7.65, 1.052, 6.258], [10.046, 10.065, 13.494], [9.894, 7.629, 8.763], [9.349, 6.901, 12.793], [5.708, 5.776, 7.215], [1.197, 8.036, 6.487], [0.381, 4.97, 11.866], [0.794, 8.129, 8.084], [0.125, 5.529, 6.933], [5.796, 8.164, 10.447], [8.999, 10.402, 8.512], [2.305, 1.253, 7.851], [10.486, 3.673, 14.19], [0.942, 1.291, 5.505], [7.701, 0.554, 7.81], [5.988, 5.991, 8.803], [3.509, 1.893, 8.758], [4.3, 8.765, 12.609], [10.178, 7.301, 10.344], [7.196, 2.859, 12.505], [0.524, 9.231, 5.634], [5.765, 8.997, 11.846], [5.784, 4.446, 17.36], [2.184, 3.273, 12.743], [8.339, 3.732, 8.581], [3.939, 8.568, 14.189], [3.242, 3.494, 8.767], [4.696, 9.592, 7.324], [5.389, 7.23, 6.554], [7.774, 2.646, 6.205], [4.857, 0.524, 6.622], [4.173, 8.086, 7.231], [7.982, 2.77, 11.069], [3.883, 7.493, 8.725], [3.593, 0.827, 5.639], [8.831, 3.714, 10.079], [7.87, 1.89, 13.616], [9.796, 6.139, 11.453], [1.544, 5.079, 7.593], [6.196, 0.616, 5.724], [5.638, 2.55, 12.064], [7.179, 4.411, 12.99], [2.313, 8.652, 14.249], [0.556, 6.672, 5.866], [9.252, 0.509, 10.001], [5.814, 0.06, 11.482], [10.387, 0.167, 5.992], [2.803, 8.039, 6.371], [2.924, 4.26, 7.362], [10.395, 1.498, 10.644], [10.269, 0.291, 7.602], [4.964, 2.719, 22.167], [8.52, 0.857, 22.765], [6.044, 4.475, 23.765], [4.432, 4.509, 13.802], [1.769, 6.222, 24.741], [5.033, 6.177, 22.233], [1.72, 5.903, 14.773], [1.597, 6.052, 20.904], [8.81, 6.54, 17.123], [5.61, 9.456, 19.968], [6.34, 3.06, 18.064], [8.487, 8.053, 22.741], [9.454, 0.973, 24.519], [9.334, 2.927, 19.816], [4.978, 5.611, 18.354], [6.042, 0.975, 23.772], [8.24, 2.723, 24.866], [3.099, 7.973, 24.703], [6.932, 6.228, 23.146], [6.9, 5.442, 16.763], [6.186, 4.417, 20.395], [1.769, 9.719, 24.745], [3.795, 8.0, 22.651], [6.932, 2.724, 23.147], [1.748, 2.831, 20.587], [8.238, 6.217, 24.862], [7.545, 6.375, 21.157], [10.115, 6.62, 20.692], [5.604, 0.817, 19.451], [10.218, 7.567, 15.75], [9.456, 4.473, 24.506], [0.423, 1.334, 21.266], [5.698, 6.295, 20.183], [3.095, 0.971, 24.692], [0.018, 2.715, 23.803], [8.81, 2.357, 16.898], [6.932, 9.725, 23.15], [8.391, 4.418, 22.713], [2.586, 6.189, 22.879], [8.238, 9.719, 24.872], [0.017, 6.221, 23.806], [0.016, 9.719, 23.814], [6.042, 7.975, 23.773], [0.729, 4.468, 25.579], [3.983, 4.461, 22.895], [3.956, 1.009, 22.864], [5.355, 2.657, 20.069], [9.121, 4.768, 20.778], [10.177, 3.492, 18.017], [4.543, 8.749, 18.246], [9.454, 7.973, 24.515], [8.692, 8.081, 20.414], [3.097, 4.475, 24.691], [1.653, 3.814, 16.606], [1.989, 8.05, 21.383], [2.572, 9.855, 22.871], [8.918, 5.227, 18.758], [2.045, 9.664, 19.049], [2.918, 4.69, 18.047], [5.001, 9.821, 22.102], [0.729, 0.973, 25.588], [8.926, 1.028, 20.695], [4.813, 1.741, 15.11], [7.232, 2.175, 21.161], [0.468, 4.328, 21.517], [1.768, 2.72, 24.739], [0.728, 7.968, 25.586], [7.386, 9.674, 21.039], [1.484, 10.031, 20.996], [3.057, 4.538, 21.074], [1.132, 1.962, 18.716], [2.571, 2.731, 22.891], [2.834, 8.173, 18.417], [9.36, 9.854, 17.497], [1.801, 0.556, 17.835], [1.658, 0.173, 12.84], [5.586, 5.776, 12.874], [6.844, 8.392, 12.879], [3.234, 2.982, 14.638], [4.479, 7.894, 20.652], [9.236, 8.213, 18.307], [2.559, 6.553, 19.138], [10.389, 2.123, 12.226], [9.889, 4.975, 16.517], [0.676, 4.741, 15.389], [1.174, 4.468, 19.162], [8.757, 8.469, 14.158], [9.572, 1.358, 14.877], [6.792, 7.828, 19.245], [8.634, 10.138, 15.84], [8.395, 0.441, 18.664], [4.393, 4.167, 16.555], [0.387, 0.016, 16.99], [1.207, 0.579, 10.761], [1.426, 1.29, 14.553], [9.997, 9.616, 20.622], [2.629, 7.646, 16.776], [7.52, 7.703, 15.972], [7.331, 1.53, 17.634], [3.592, 3.164, 19.104], [2.998, 1.081, 20.951], [4.642, 9.579, 15.297], [1.519, 7.486, 15.428], [4.661, 7.179, 14.658], [5.511, 7.616, 16.679]]}, "structure_after_r2SCAN": {"cell_angstrom": [10.5, 10.5, 31.0], "elements": "O O Si O Si Si Si O O O O Si O O O O O O O Si O Si O Si O Si Si O O Si O Si O O O O O Si O O Si O Si Si O O Si O O O O Si Si O O O Si O Si O O O O O O O O Si O Si Si O O O O O Hf O O Hf Hf Hf O O Hf O O O O O Hf O O Hf Hf Hf Hf O O O O O Hf O Hf O O O Hf O O O O O O O Hf Hf Hf Hf Hf O Hf Hf O O O O O O Hf O O Hf O O O Hf O O Hf O O O Al Al Al Ce Ce O Ce O O O O O Al O Ce Ce O O O O O O O O O O Al O O O Al O Ce", "tags": "101011100100100101101010100100100100001110111010000001001110011101100010112121111111211222211212121111211221211222221111112121111111211112211111111111111111111111111111111111111", "positions_angstrom": [[3.815, 1.404, 10.251], [4.858, 1.587, 7.88], [4.963, 6.827, 9.757], [4.294, 5.002, 6.959], [0.524, 3.556, 12.634], [4.621, 1.218, 11.637], [4.541, 0.475, 16.102], [9.667, 4.363, 6.363], [8.791, 8.791, 8.506], [3.518, 0.89, 12.782], [9.619, 6.216, 8.026], [8.195, 3.984, 6.984], [4.414, 5.886, 10.936], [8.882, 0.385, 5.412], [7.023, 5.058, 6.628], [8.624, 5.244, 10.651], [2.601, 3.229, 6.147], [5.961, 0.362, 16.851], [10.23, 2.993, 9.94], [2.325, 1.642, 6.248], [3.139, 0.687, 16.886], [7.65, 1.052, 6.258], [9.917, 10.058, 13.456], [9.894, 7.629, 8.763], [9.238, 6.91, 12.763], [5.708, 5.776, 7.215], [1.197, 8.036, 6.487], [0.288, 4.964, 11.865], [0.794, 8.129, 8.084], [0.125, 5.529, 6.933], [5.763, 8.025, 10.536], [8.999, 10.402, 8.512], [2.305, 1.253, 7.851], [10.387, 3.624, 14.141], [0.942, 1.291, 5.505], [7.701, 0.554, 7.81], [5.988, 5.991, 8.803], [3.509, 1.893, 8.758], [4.146, 8.658, 12.579], [10.172, 7.289, 10.344], [7.066, 2.845, 12.491], [0.524, 9.231, 5.634], [5.631, 8.929, 11.872], [5.577, 4.4, 17.258], [2.082, 3.234, 12.671], [8.339, 3.732, 8.581], [3.752, 8.499, 14.154], [3.242, 3.494, 8.767], [4.696, 9.592, 7.324], [5.389, 7.23, 6.554], [7.774, 2.646, 6.205], [4.857, 0.524, 6.622], [4.173, 8.086, 7.231], [7.851, 2.802, 11.053], [3.883, 7.493, 8.725], [3.593, 0.827, 5.639], [8.75, 3.733, 10.092], [7.756, 1.877, 13.583], [9.725, 6.144, 11.439], [1.544, 5.079, 7.593], [6.196, 0.616, 5.724], [5.516, 2.479, 12.091], [7.008, 4.392, 12.991], [2.129, 8.599, 14.183], [0.556, 6.672, 5.866], [9.202, 0.522, 10.002], [5.675, -0.018, 11.487], [10.387, 0.167, 5.992], [2.803, 8.039, 6.371], [2.924, 4.26, 7.362], [10.334, 1.52, 10.622], [10.269, 0.291, 7.602], [4.734, 2.686, 22.051], [8.288, 0.811, 22.657], [5.809, 4.442, 23.657], [4.263, 4.471, 13.776], [1.534, 6.188, 24.634], [4.801, 6.142, 22.123], [1.536, 5.892, 14.728], [1.355, 6.014, 20.802], [8.608, 6.487, 17.057], [5.386, 9.427, 19.882], [6.143, 3.012, 17.952], [8.262, 8.018, 22.637], [9.22, 0.94, 24.411], [9.119, 2.895, 19.717], [4.767, 5.575, 18.239], [5.808, 0.941, 23.664], [8.006, 2.689, 24.758], [2.864, 7.94, 24.595], [6.697, 6.194, 23.038], [6.7, 5.396, 16.669], [5.988, 4.38, 20.269], [1.535, 9.685, 24.637], [3.56, 7.963, 22.546], [6.698, 2.691, 23.039], [1.528, 2.791, 20.505], [8.004, 6.184, 24.754], [7.298, 6.359, 21.056], [9.873, 6.579, 20.603], [5.402, 0.783, 19.364], [10.028, 7.54, 15.708], [9.221, 4.44, 24.399], [0.196, 1.301, 21.181], [5.461, 6.253, 20.085], [2.86, 0.938, 24.585], [-0.217, 2.682, 23.695], [8.634, 2.303, 16.816], [6.698, 9.692, 23.042], [8.149, 4.394, 22.611], [2.358, 6.156, 22.776], [8.003, 9.686, 24.764], [-0.218, 6.187, 23.698], [-0.218, 9.686, 23.707], [5.807, 7.942, 23.666], [0.495, 4.435, 25.471], [3.749, 4.431, 22.791], [3.727, 0.975, 22.763], [5.141, 2.619, 19.97], [8.881, 4.728, 20.684], [9.976, 3.454, 17.935], [4.321, 8.737, 18.148], [9.22, 7.94, 24.407], [8.473, 8.044, 20.309], [2.862, 4.442, 24.583], [1.451, 3.759, 16.537], [1.741, 8.012, 21.276], [2.349, 9.815, 22.772], [8.706, 5.202, 18.669], [1.837, 9.634, 18.962], [2.713, 4.646, 17.97], [4.772, 9.788, 21.993], [0.494, 0.94, 25.48], [8.718, 0.998, 20.598], [4.701, 1.681, 15.046], [7.023, 2.155, 21.066], [0.227, 4.29, 21.416], [1.534, 2.687, 24.632], [0.493, 7.934, 25.479], [7.153, 9.622, 20.939], [1.252, 9.991, 20.909], [2.836, 4.511, 20.965], [0.923, 1.92, 18.626], [2.344, 2.698, 22.786], [2.626, 8.14, 18.356], [9.172, 9.815, 17.412], [1.608, 0.524, 17.747], [1.509, 0.072, 12.774], [5.392, 5.74, 12.843], [6.69, 8.396, 12.957], [3.08, 2.889, 14.575], [4.231, 7.864, 20.536], [9.033, 8.185, 18.22], [2.352, 6.515, 19.046], [10.271, 2.093, 12.21], [9.687, 4.936, 16.429], [0.507, 4.718, 15.341], [0.967, 4.437, 19.076], [8.603, 8.464, 14.136], [9.472, 1.345, 14.818], [6.548, 7.775, 19.107], [8.447, 10.109, 15.769], [8.201, 0.397, 18.572], [4.184, 4.108, 16.467], [0.198, -0.023, 16.898], [1.165, 0.633, 10.709], [1.274, 1.255, 14.48], [9.77, 9.581, 20.527], [2.424, 7.65, 16.712], [7.307, 7.67, 15.926], [7.146, 1.478, 17.534], [3.384, 3.12, 19.012], [2.77, 1.038, 20.854], [4.446, 9.524, 15.241], [1.319, 7.467, 15.379], [4.455, 7.116, 14.651], [5.328, 7.594, 16.643]]}, "run_times": ["melt and quench of 2 cells with the learned potential PET-MAD, 64 runs (177 atoms): 2,208 to 4,843 s each on 4 vCPUs (AMD EPYC, Intel Xeon).", "r²SCAN relaxation, 127 runs (177 atoms): 506 to 12,526 s each on 16 vCPUs (AMD EPYC, Intel Xeon).", "HSE06 single point, 4 runs (177 atoms): 598 to 713 s each on 16 vCPUs (AMD EPYC).", "r²SCAN relaxation, with no result as it passed its time limit: 21,604 s on 16 vCPUs (AMD EPYC)."]}